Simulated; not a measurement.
{"formula": "DyMoO4Cl", "space_group": "C2/m", "property": "point defect", "of": {"defect": "N on O's site", "site": ["O", "8j", 0.1997, 0.3106, 0.1529]}, "method": {"name": "r²SCAN supercell at one k-point, searched from several starting structures in PBEsol, corrected for its size, and set against HSE06's band edges", "program": "VASP 6.6.1, with our DFT code for the band edges and the permittivity, and pydefect 0.10.1 for the correction", "known_error": "Twenty-four acceptors' levels were 0.26 eV from measured ones on average, and mostly too deep, and localised holes were up to 0.8 eV too deep; formation energies were 0.5 eV off for Schottky and Frenkel pairs, nearly all in halides, and a like calculation of neutral oxygen vacancies was 0.8 eV off."}, "notes": ["Charges from +1 to −1 were calculated, in a supercell of 56 atoms whose images lie 9.9 Å apart. There, at one mean-value k-point, away from Γ, VASP relaxed twelve defect structures with PBEsol, and then, with r²SCAN, the best at each charge that the defect held. A relaxation stops, often at its first step in the second functional, once it is predicted to gain under 4 meV more in the first or 8 meV in the second, and that gain is counted. One that runs out of steps may have up to 50 meV left. The size correction (after Kumagai and Oba) uses a static permittivity of 8.2 to 9.9 by axis. Of three sites it is on the one that is lowest at a charge of −1, by 0.21 and 0.24 eV in PBEsol. Its other charges were started only there, and on another site its levels may differ.", "Aligned by the mean electrostatic potential, HSE06's valence-band top lies 0.52 eV below r²SCAN's, and its conduction-band bottom 0.34 eV above r²SCAN's, whose gap is 2.95 eV with the supercell's settings. The 4f electrons of Dy are held in the core, so any band edge, level or trapping that they would bring is left out. Unless it is said below, a deep level stays put while those edges move, so its depth changes by that edge's shift.", "The competing phases have Dy only as trivalent, so a real phase with another valence could raise the defect's least cost.", "Cl₂, N₂ and O₂ are taken as no richer than at 1000 K and 1 bar, and all else is at 0 K.", "The remaining notes are on the crystal's structure and ground state.", "Dy is calculated as trivalent, with its 4f electrons held in the core, so their moment and levels are left out. Its PAW file is pslibrary's, regenerated with an added f projector that was set by agreement with VASP.", "The gap in r²SCAN is usually too narrow, but the 4f levels that are left out, above all Pr's and Tb's, can really lie inside a wide gap, and make the real one narrower still."], "caution": "Some of these results are doubtful; see the notes after them.", "values": {"host_band_gap_eV": 3.8, "stable_charges": [1, 0, -1], "transition_levels": [{"charges": "+1/0", "above_valence_band_eV": null, "below_conduction_band_eV": null}, {"charges": "0/-1", "above_valence_band_eV": 1.54, "below_conduction_band_eV": 2.26, "kind": "hole localised at the defect"}], "formation_energy_with_fermi_level_at_valence_band_top_eV": {"+1": 1.82, "0": 3.11, "-1": 4.65}, "formation_energy_with_fermi_level_in_mid_gap_eV": 2.75, "growth_for_these_energies": {"favours_the_defect": "most", "chemical_potentials_from_elements_at_0_K_eV": {"N": -1.03, "O": -2.51}, "in_equilibrium_with": ["N₂ gas at 1000 K and 1 bar", "solid MoO₂ from the Materials Project", "solid DyOCl from the Materials Project"]}, "unpaired_electrons": {"+1": 0, "0": 1, "-1": 0}, "capture_of_a_carrier": {"charge_before": 0, "captures": "electron", "zero_phonon_line_eV": 2.26, "relaxation_energy_eV": 0.8, "mean_phonon_energy_meV": 70, "huang_rhys_factor": 11.4, "classical_barrier_to_nonradiative_capture_eV": 0.67, "emission_peak_if_radiative_eV": 1.46, "emission_width_at_300_K_eV": 0.6}}, "structure": {"cell": {"a": 10.223, "b": 7.224, "c": 6.82, "beta": 107.25}, "sites": [["Dy", "4i", 0.2229, 0, 0.1105], ["Mo", "4i", 0.3625, 0, 0.7315], ["O", "4i", 0.2953, 0, 0.4654], ["O", "4i", 0.4584, 0, 0.2007], ["O", "8j", 0.1997, 0.3106, 0.1529], ["Cl", "4i", 0.0092, 0, 0.7636]], "relaxed_in": "r²SCAN", "starting_structure": "a calculated one from the Materials Project"}, "ground_state": {"method": "r²SCAN", "program": "our DFT code", "energy_above_hull_meV_per_atom": 0, "magnetic_order_without_4f_moments": "none"}, "notes_on_the_results": {"notes": ["The level (+1/0) isn't settled, since if the localised hole comes out too deep, it comes out too near the valence band. The crossing (+1/−1) doesn't depend on that, and lies 1.42 eV above the valence-band top. At the level (0/−1) the hole is localised on a single N (one with 2 Dy and 1 Mo neighbours). Its energy is taken from the orbital that it empties, in the distorted cell with that orbital filled, since r²SCAN would spread it out, and moves with the valence-band top from r²SCAN to HSE06.", "At a charge of −1, it has 1 Mo at 1.74 Å and 2 Dy at 2.28 to 2.50 Å, where O had 1 Mo at 1.79 Å and 2 Dy at 2.28 to 2.56 Å. At a charge of +1, it has 1 Cl at 1.75 Å, 1 Mo at 1.91 Å and 1 Dy at 2.43 Å, where O had 1 Mo at 1.79 Å and 1 Dy at 2.28 Å, and lies 0.4 Å off the site, and one Cl atom has moved 1.3 Å towards the defect's site. At a charge of 0 the defect has the localised hole. 49% of its orbital is on one N, with 12% on one Mo and 21% in all on two O nearby. The N's bond to Mo, of 1.74 Å, lengthens by 0.07 Å, and its 2 bonds to Dy, of 2.28 to 2.50 Å, lengthen by 0.09 Å. Farther out, one Cl at 3.25 Å moves most, by 0.18 Å inwards.", "At a charge of 0 the defect can capture an electron from the conduction-band bottom, which frees 2.26 eV. The atoms then move, by 2.8 amu^½ Å in mass-weighted distance, and give 0.80 eV to phonons, so the emission peaks at 1.46 eV. Of that relaxation, 0.32 eV is the correction for the cell's size, mostly for the ions' polarisation beyond it. The motion and its forces are only those within the cell. By the forces that set off that motion, the phonons' mean energy is 70 meV, and so the Huang–Rhys factor is 11. That makes the band 0.56 eV wide at half its height in the cold, and 0.60 eV at 300 K. The two states' parabolas cross 0.67 eV up, which is the classical barrier to capture without light. Any error in HSE06's gap passes into these energies. Stiff modes rule the phonons' mean energy, so the Huang–Rhys factor is a lower bound. The electron is taken from its band's edge, though by this method it first traps itself in this crystal, by 0.74 eV, which would lower the zero-phonon line by as much. In our tests in GaN, this method's emission peaks were 0.15 to 0.9 eV too low.", "By this method a hole also traps itself in the perfect crystal, by 0.85 eV, so no more than the rest of its depth binds it to the defect.", "These numbers aren't settled, and are only for information. Counted from the valence-band top, the runs put the level (+1/0) at 1.29 eV.", "The charge 0 is stable by only 0.12 eV, which is within this method's error, so it may not be stable at all. Only the nearest neighbours are listed, so longer bonds may be left out. In such a compound of Mo, HSE06's gap may be too wide as well as too narrow, and the levels' depths err with it. The edges' error also passes into the formation energies of charged states, and of those with a shallow or localised carrier."]}, "run_times": {"this_property": ["Our DFT code, r²SCAN single point (14 atoms, 48 k-points): 18 s on 4 vCPUs (Intel Xeon).", "Our DFT code, HSE06 single point with band energies (14 atoms, 48 k-points, bands at 5 k-points): 2.0 min on 16 vCPUs (Intel Xeon).", "Our DFT code, r²SCAN single point with band energies (14 atoms, 84 k-points, bands at 4 k-points): 22 s on 4 vCPUs (Intel Xeon).", "Our DFT code, r²SCAN DFPT Γ-point phonons, permittivity and Born charges with their ground state (14 atoms, 48 k-points): 9.4 min on 16 vCPUs (Intel Xeon).", "pydefect, finite-size charge corrections, 18 runs: 2 to 4 s each on 4 vCPUs (Intel Xeon), summing to 44 s.", "Its runs, timed or not, include those on the perfect crystal, and any on an element, but not those behind its hull of competing phases."]}}